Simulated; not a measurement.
{"material": "amorphous SiO₂/largely crystalline HfO₂ with an oxide layer of 75% Ca and 25% Nb", "family": "dipole layers between amorphous silica and largely crystalline hafnia", "design": {"dopant": "Nb", "codopant": "Ca", "share": 75}, "added_cations_1e14_per_cm2": {"Ca": 5.44, "Nb": 1.81}, "method": "Learned potentials made this structure. NEP89 quenched the two films, and PET-MAD relaxed them, and then, with every mass set to 25 u, melted the middle of the stack at 5000 K, held it at 3200 K for 4.5 ps, cooled it to 1400 K in 9 ps and then to 100 K, and relaxed it. r²SCAN at 500 eV (PAW, Γ point, dipole correction) then relaxed it for up to 12 steps, towards 0.12 eV/Å. Atoms tagged 0 stayed where the potentials put them, and those tagged 2 moved as one body. The undoped stacks' and crystalline oxides' values were calculated beforehand in the DFT code, with the same PAW files. A threshold shift is the vacuum step of a blank, which is the same stack with a layer of HfO₂, less this stack's.", "check_against_measurements": "This method missed its check: for six elements, differences between mean shifts were 0.32 V off, where 0.25 was allowed and predicting no change gives 0.44. That supports a large change's direction, and not its size. The other quantities are unchecked. No measured shift was compared for Ca. No measured shift was compared for Nb.", "limits": "There is no silicon channel, gate metal or fixed charge, and the layer was put at the interface by hand. The potentials have no explicit long-range electrostatics. PET-MAD's energies favour large dipoles more than r²SCAN's do, so it probably exaggerates differences between layers. The slab's free faces can set its gap. The melt's height is fixed by an assumed volume for each oxide, which the added thickness mostly repeats.", "note": "This is one small glass. Its step scatters from glass to glass by 0.6 to 1.2 V, depending on the layer, so only the mean of many is a prediction. A state's shares are as the DFT code divides it among the atoms, and another division would give other shares.", "zero_of_the_shifts": "The blank only adds HfO₂ to HfO₂, which should shift nothing, yet its vacuum step lies 0.26 ± 0.05 V from that of the stack with no layer, for an unknown cause. So the zero of these shifts is unsure by about that much, and those from the blank were mostly more negative than the measured ones.", "threshold_shift_of_all_cells_V": {"mean": -0.777, "standard_error": 0.077, "cells": 128, "mean_from_the_stack_with_no_layer": -0.513}, "r2SCAN": {"vacuum_step_hafnia_less_silica_eV": -2.338, "slab_gap_eV": 2.877, "highest_filled_state_shares": {"O": 0.95, "Si": 0.04, "Hf": 0.0, "Ca": 0.02, "Nb": 0.0}, "lowest_empty_state_shares": {"O": 0.31, "Si": 0.03, "Hf": 0.0, "Ca": 0.0, "Nb": 0.65}, "threshold_shift_V": 0.658, "largest_force_left_eV_per_angstrom": 0.088, "dopants": {"Ca": {"effective_coordination_number": 4.8, "oxygen_bond_angstrom": 2.347, "share_of_its_oxygens_on_Si": 0.57, "share_of_its_oxygens_on_Hf": 0.52}, "Nb": {"effective_coordination_number": 4.69, "oxygen_bond_angstrom": 1.925, "share_of_its_oxygens_on_Si": 0.73, "share_of_its_oxygens_on_Hf": 0.27}}, "Si_O_Si_bridges": 40, "oxygens_on_one_Si": 16, "O_O_bonds": 0}, "structure_from_the_learned_potentials": {"cell_angstrom": [10.5, 10.5, 29.0], "elements": "O O Si O O Si O Si Si O O O Si O O O O O O O O O O Si O O O O O Si Si O Si Si O O O O Si O O O O Si Si O Si Si Si O O Si Si O Si O O O Si O O O Si O Si O O Si O O O Si O O Hf O O O Hf O Hf O O O O O O Hf O O Hf O O O O O Hf O Hf O Hf O Hf O Hf Hf O Hf Hf Hf O Hf O O Hf O O Hf O Hf O Hf O O O O O O O O Hf Hf O Hf O O O O Hf O Hf O O O O O O O Ca O Nb Ca O O O Ca Ca Ca Ca O O Nb O", "tags": "1011100100000111101111000110011001011110001000101000001011010010000110101212212112111221121111211222112222122221212121221122122111121112222112121111111111111111111", "positions_angstrom": [[7.251, 8.429, 11.771], [4.267, 9.809, 8.819], [3.376, 1.322, 13.432], [4.28, 0.784, 12.192], [2.146, 2.309, 13.167], [1.011, 0.326, 6.772], [6.202, 9.382, 6.899], [7.925, 1.722, 13.172], [4.406, 6.244, 7.24], [1.91, 1.123, 5.67], [3.037, 5.492, 7.631], [6.726, 3.792, 5.211], [10.164, 8.204, 6.659], [0.974, 6.334, 10.103], [7.856, 2.592, 11.786], [0.355, 3.901, 14.322], [6.874, 0.52, 12.987], [7.624, 4.59, 7.629], [2.414, 8.41, 9.817], [9.434, 1.345, 13.462], [5.127, 4.178, 16.139], [2.178, 0.407, 10.536], [8.337, 10.475, 7.889], [10.288, 6.881, 9.2], [7.386, 8.302, 8.938], [2.137, 4.102, 9.451], [4.534, 8.657, 11.305], [5.408, 3.419, 7.493], [9.9, 5.67, 8.194], [2.033, 8.946, 13.962], [7.106, 8.178, 13.486], [10.489, 1.35, 7.477], [3.357, 1.663, 6.197], [2.0, 5.23, 10.625], [8.288, 2.269, 6.557], [1.468, 4.453, 11.925], [3.231, 6.245, 11.133], [9.816, 7.821, 16.144], [8.266, 8.493, 10.384], [9.252, 4.658, 5.707], [2.946, 2.609, 7.478], [0.332, 9.541, 6.046], [2.73, 7.923, 14.962], [2.288, 4.052, 7.806], [7.985, 3.82, 6.239], [8.599, 2.178, 9.193], [7.343, 2.249, 10.278], [4.647, 9.438, 7.278], [2.685, 9.97, 9.368], [0.233, 6.815, 6.024], [1.908, 10.267, 7.996], [6.268, 4.406, 8.482], [8.918, 1.454, 7.795], [4.84, 5.424, 5.875], [9.643, 9.232, 15.255], [10.433, 8.205, 8.273], [2.841, 10.428, 14.141], [6.473, 3.581, 9.856], [7.622, 9.087, 7.552], [9.141, 7.128, 10.333], [4.16, 0.255, 6.425], [5.475, 5.844, 8.449], [1.699, 3.912, 13.447], [4.175, 7.852, 7.031], [10.364, 5.351, 6.662], [8.543, 8.26, 6.499], [1.026, 4.237, 6.805], [3.094, 7.888, 11.172], [6.905, 6.713, 14.094], [4.233, 2.712, 5.281], [6.461, 0.84, 10.405], [5.255, 3.833, 5.896], [6.026, 7.676, 20.028], [6.812, 0.706, 23.729], [7.184, 2.43, 19.567], [6.816, 4.205, 23.739], [1.561, 0.703, 23.729], [8.607, 2.307, 17.969], [2.857, 9.446, 23.36], [8.525, 6.479, 18.555], [7.095, 5.793, 19.737], [9.583, 2.453, 21.97], [5.734, 0.781, 20.074], [0.556, 2.454, 18.046], [8.295, 4.131, 19.763], [9.254, 7.705, 23.781], [6.861, 5.952, 21.777], [4.497, 4.196, 18.372], [3.044, 4.194, 19.872], [6.857, 9.455, 21.772], [1.962, 5.924, 19.628], [0.471, 0.726, 20.075], [3.086, 7.675, 19.844], [5.953, 5.756, 18.16], [6.862, 2.462, 21.775], [0.665, 5.908, 18.009], [9.766, 4.099, 18.325], [1.609, 5.949, 21.777], [2.859, 2.449, 23.363], [6.813, 7.706, 23.73], [7.068, 9.581, 19.695], [5.878, 9.538, 18.165], [8.109, 9.452, 23.356], [4.329, 9.448, 21.97], [0.195, 0.703, 22.256], [8.11, 2.451, 23.36], [5.728, 4.119, 20.099], [8.11, 5.952, 23.362], [2.858, 5.947, 23.365], [0.194, 7.702, 22.256], [4.003, 7.699, 23.787], [4.487, 0.687, 18.399], [4.007, 4.198, 23.789], [9.548, 0.051, 16.222], [5.444, 7.7, 22.259], [0.495, 7.664, 20.079], [4.332, 5.95, 21.976], [9.751, 0.578, 18.395], [1.561, 7.699, 23.732], [0.198, 4.203, 22.26], [3.405, 5.92, 18.048], [2.005, 9.418, 19.642], [9.254, 0.7, 23.78], [9.581, 9.453, 21.964], [9.249, 4.645, 16.501], [4.002, 0.694, 23.783], [1.612, 2.459, 21.776], [8.697, 9.187, 18.617], [0.522, 4.214, 20.076], [3.012, 0.682, 19.861], [4.647, 7.642, 18.287], [5.448, 4.202, 22.263], [5.939, 2.527, 17.948], [1.888, 2.455, 19.61], [3.377, 2.453, 18.098], [4.334, 2.452, 21.976], [1.608, 9.45, 21.773], [9.257, 4.2, 23.783], [5.443, 0.7, 22.257], [8.273, 0.748, 19.884], [10.068, 7.734, 18.226], [1.565, 4.202, 23.738], [5.678, 8.985, 13.607], [9.582, 5.952, 21.973], [5.222, 7.467, 16.41], [2.15, 8.418, 12.429], [7.322, 2.472, 14.615], [8.347, 8.933, 14.283], [4.404, 6.196, 14.683], [3.44, 9.422, 17.999], [5.687, 10.144, 11.765], [9.638, 2.445, 15.473], [5.014, 0.858, 16.363], [0.458, 9.291, 14.234], [4.465, 2.196, 14.283], [0.73, 5.746, 15.591], [0.223, 0.386, 11.634], [7.447, 6.254, 16.287], [4.538, 9.354, 15.547], [9.127, 9.8, 10.618], [2.689, 4.877, 14.272], [5.686, 2.474, 15.696], [0.702, 9.486, 18.128]]}, "structure_after_r2SCAN": {"cell_angstrom": [10.5, 10.5, 29.0], "elements": "O O Si O O Si O Si Si O O O Si O O O O O O O O O O Si O O O O O Si Si O Si Si O O O O Si O O O O Si Si O Si Si Si O O Si Si O Si O O O Si O O O Si O Si O O Si O O O Si O O Hf O O O Hf O Hf O O O O O O Hf O O Hf O O O O O Hf O Hf O Hf O Hf O Hf Hf O Hf Hf Hf O Hf O O Hf O O Hf O Hf O Hf O O O O O O O O Hf Hf O Hf O O O O Hf O Hf O O O O O O O Ca O Nb Ca O O O Ca Ca Ca Ca O O Nb O", "tags": "1011100100000111101111000110011001011110001000101000001011010010000110101212212112111221121111211222112222122221212121221122122111121112222112121111111111111111111", "positions_angstrom": [[7.347, 8.38, 11.698], [4.267, 9.809, 8.819], [3.464, 1.113, 13.262], [4.372, 0.564, 12.05], [2.306, 2.153, 12.906], [1.011, 0.326, 6.772], [6.202, 9.382, 6.899], [8.024, 1.592, 13.014], [4.406, 6.244, 7.24], [1.91, 1.123, 5.67], [3.037, 5.492, 7.631], [6.726, 3.792, 5.211], [10.164, 8.204, 6.659], [0.98, 6.317, 10.101], [7.876, 2.557, 11.719], [0.709, 3.738, 14.259], [6.978, 0.389, 12.86], [7.624, 4.59, 7.629], [2.504, 8.3, 9.681], [9.542, 1.239, 13.276], [5.407, 3.986, 15.897], [2.212, 0.264, 10.558], [8.337, 10.475, 7.889], [10.288, 6.881, 9.2], [7.386, 8.302, 8.938], [2.088, 4.033, 9.418], [4.716, 8.473, 11.101], [5.408, 3.419, 7.493], [9.9, 5.67, 8.194], [2.106, 8.755, 13.748], [7.202, 8.066, 13.372], [10.489, 1.35, 7.477], [3.357, 1.663, 6.197], [2.02, 5.191, 10.548], [8.288, 2.269, 6.557], [1.536, 4.41, 11.858], [3.354, 6.103, 10.91], [10.117, 7.649, 15.865], [8.325, 8.481, 10.326], [9.252, 4.658, 5.707], [2.946, 2.609, 7.478], [0.332, 9.541, 6.046], [2.687, 7.726, 14.829], [2.288, 4.052, 7.806], [7.985, 3.82, 6.239], [8.599, 2.178, 9.193], [7.327, 2.238, 10.228], [4.647, 9.438, 7.278], [2.693, 9.893, 9.339], [0.233, 6.815, 6.024], [1.908, 10.267, 7.996], [6.268, 4.406, 8.482], [8.918, 1.454, 7.795], [4.84, 5.424, 5.875], [9.841, 9.064, 15.014], [10.433, 8.205, 8.273], [2.88, 10.247, 13.982], [6.454, 3.574, 9.853], [7.622, 9.087, 7.552], [9.156, 7.103, 10.328], [4.16, 0.255, 6.425], [5.475, 5.844, 8.449], [1.964, 3.75, 13.274], [4.175, 7.852, 7.031], [10.364, 5.351, 6.662], [8.543, 8.26, 6.499], [1.026, 4.237, 6.805], [3.266, 7.74, 10.978], [7.104, 6.542, 13.843], [4.233, 2.712, 5.281], [6.489, 0.809, 10.3], [5.255, 3.833, 5.896], [6.698, 7.469, 19.735], [7.549, 0.499, 23.392], [7.829, 2.245, 19.192], [7.552, 3.998, 23.402], [2.297, 0.497, 23.393], [9.228, 2.146, 17.625], [3.593, 9.239, 23.024], [9.207, 6.328, 18.362], [7.732, 5.602, 19.396], [10.319, 2.246, 21.633], [6.428, 0.591, 19.75], [1.171, 2.264, 17.743], [8.941, 3.934, 19.437], [9.99, 7.498, 23.445], [7.597, 5.745, 21.44], [5.113, 4.014, 18.058], [3.688, 3.982, 19.552], [7.594, 9.248, 21.435], [2.603, 5.732, 19.291], [1.157, 0.494, 19.738], [3.744, 7.493, 19.531], [6.592, 5.61, 17.792], [7.598, 2.255, 21.438], [1.291, 5.734, 17.655], [10.394, 3.951, 18.016], [2.345, 5.743, 21.44], [3.596, 2.242, 23.026], [7.549, 7.5, 23.394], [7.736, 9.381, 19.378], [6.504, 9.298, 17.887], [8.845, 9.245, 23.019], [5.065, 9.241, 21.633], [0.931, 0.496, 21.919], [8.846, 2.244, 23.023], [6.398, 3.915, 19.748], [8.846, 5.745, 23.026], [3.594, 5.74, 23.028], [0.931, 7.495, 21.92], [4.739, 7.492, 23.451], [5.142, 0.469, 18.116], [4.744, 3.991, 23.452], [9.916, -0.124, 15.984], [6.18, 7.493, 21.923], [1.181, 7.484, 19.733], [5.068, 5.743, 21.64], [10.382, 0.406, 18.062], [2.297, 7.492, 23.396], [0.934, 3.996, 21.923], [4.022, 5.724, 17.774], [2.632, 9.237, 19.296], [9.99, 0.493, 23.444], [10.317, 9.247, 21.627], [9.688, 4.554, 16.289], [4.738, 0.487, 23.446], [2.348, 2.252, 21.439], [9.374, 8.993, 18.367], [1.188, 4.042, 19.746], [3.68, 0.488, 19.558], [5.263, 7.454, 18.007], [6.185, 3.995, 21.927], [6.522, 2.307, 17.582], [2.542, 2.251, 19.265], [4.006, 2.238, 17.762], [5.07, 2.245, 21.639], [2.344, 9.243, 21.437], [9.993, 3.994, 23.446], [6.179, 0.493, 21.921], [8.934, 0.58, 19.531], [10.71, 7.563, 17.89], [2.301, 3.995, 23.401], [5.76, 8.829, 13.48], [10.318, 5.745, 21.636], [5.538, 7.332, 16.086], [2.374, 8.189, 12.274], [7.501, 2.394, 14.417], [8.423, 8.79, 14.237], [4.825, 5.949, 14.443], [4.037, 9.237, 17.703], [5.81, 10.001, 11.594], [9.85, 2.338, 15.252], [5.502, 0.534, 16.08], [0.518, 9.116, 13.854], [4.531, 1.944, 14.177], [1.241, 5.688, 15.274], [0.245, 0.442, 11.475], [8.034, 6.172, 15.941], [4.536, 9.147, 15.369], [9.164, 9.797, 10.533], [3.06, 4.678, 14.001], [5.89, 2.25, 15.451], [1.338, 9.306, 17.743]]}, "run_times": ["melt and quench of 2 cells with the learned potential PET-MAD, 64 runs (163 atoms): 3,437 to 7,328 s each on 4 vCPUs (AMD EPYC).", "r²SCAN relaxation, 128 runs (163 atoms): 124 to 927 s each on 16 vCPUs (AMD EPYC, Intel Xeon).", "HSE06 single point, 4 runs (163 atoms): 582 to 1,084 s each on 16 vCPUs (AMD EPYC, Intel Xeon)."]}